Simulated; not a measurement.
{"formula": "ScCu4", "space_group": "I4/m", "property": "plasma frequency and Fermi velocity", "method": {"name": "r²SCAN", "program": "The DFT code and BoltzTraP2 26.3.1", "known_error": "In our tests on 28 metals, its plasma frequencies missed the measured ones by 13% in the median and were mostly too high, most of all in the magnets Fe and FeSn, at 1.7 and 2.6 times the measured."}, "notes": ["BoltzTraP2 interpolated the bands from 414 irreducible k-points. The sums over the Fermi surface are at 300 K, without spin–orbit coupling. The plasma frequency is Drude's, unscreened. All electrons are taken to have one mean free path λ, which isn't calculated. Correlations that make electrons heavier are left out."], "values": {"plasma_frequency_eV": 4.68, "rms_fermi_velocity_1e5_m_per_s": 6.02, "resistivity_times_mean_free_path_1e-16_ohm_m2": 14.3, "lowest_plasma_frequency_eV": 4.51, "highest_plasma_frequency_eV": 5.01, "resistivity_times_mean_free_path_along_best_axis_1e-16_ohm_m2": 12.5, "resistivity_times_mean_free_path_along_worst_axis_1e-16_ohm_m2": 15.4}, "structure": {"cell": {"a": 5.924, "c": 3.772}, "sites": [["Sc", "2a", 0, 0, 0], ["Cu", "8h", 0.192, 0.4109, 0]], "relaxed_in": "r²SCAN", "starting_structure": "a calculated one from the Alexandria database"}, "ground_state": {"method": "r²SCAN", "program": "dft", "energy_above_hull_meV_per_atom": 32, "magnetic_order": "none"}, "notes_on_the_results": {"notes": ["The plasma frequency is 4.51 eV in the ab plane and 5.01 along c, with a root mean square of 4.68. On their own k-mesh, these sums have 0.31 states per eV and atom at the Fermi level.", "The resistivity times λ is 15.4 × 10⁻¹⁶ Ω m² in the ab plane and 12.5 along c, with a harmonic mean of 14.3."]}, "run_times": {"this_property": ["r²SCAN single point with band energies, 3 runs (5 atoms, 768 k-points): from 18 s (bands at 168 k-points) to 21 s (bands at 320 k-points) on 4 vCPUs (AMD EPYC), summing to 58 s.", "BoltzTraP2, band interpolation and Boltzmann transport, 2 runs (5 atoms, 4 bands): 11 s (168 irreducible k-points) and 11 s (414 irreducible k-points) on 4 vCPUs (AMD EPYC).", "Together these used 5.3 vCPU-minutes."]}}